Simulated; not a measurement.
{"formula": "BeSiP2", "space_group": "I-42d", "property": "refractive index and optical absorption", "method": {"name": "r²SCAN by independent particles, moved to HSE06's gap, without excitons, local fields, phonons or spin–orbit coupling", "program": "dft", "known_error": "In our tests on 54 crystals with direct gaps over 1.2 eV, it missed the refractive index measured below the gap by 3% on average, while Abbe numbers were about a quarter too high, and absorption near the edge was often only half the measured."}, "notes": ["The onsets share the error of HSE06's gap. In our tests on 150 semiconductors to which it gave 1 to 4 eV, HSE06 missed the measured gap by 0.3 eV on average, and was up to about 1 eV too narrow in ionic ones.", "The remaining notes are on the crystal's structure and ground state.", "The gap in r²SCAN is typically 20 to 30% too narrow, by our tests."], "values": {"refractive_index_at_long_wavelengths": 2.91, "electronic_permittivity": 8.45, "refractive_index_at_589_nm": 3.11, "refractive_index_at_589_nm_by_polarisation": {"across c": 3.11, "along c": 3.12}, "birefringence_at_long_wavelengths": 0.004, "birefringence_at_589_nm": 0.009, "abbe_number": null, "onset_of_direct_absorption_at_1_per_μm_eV": 3.16, "onset_above_band_gap_eV": 1.29, "onset_of_direct_absorption_at_10_per_μm_eV": 4.02, "direct_absorption_at_589_nm_per_μm": 0, "efficiency_of_an_ideal_solar_cell_0.5_μm_thick_by_direct_absorption_percent": 1.8}, "structure": {"cell": {"a": 5.116, "c": 10.201}, "sites": [["Be", "4a", 0, 0, 0], ["Si", "4b", 0, 0, 0.5], ["P", "8d", 0.2366, 0.25, 0.125]], "relaxed_in": "r²SCAN", "starting_structure": "a calculated one from the Alexandria database"}, "ground_state": {"method": "r²SCAN", "program": "dft", "energy_above_hull_meV_per_atom": 0, "magnetic_order": "none"}, "notes_on_the_results": {"notes": ["Every transition is moved up by 0.40 eV, which makes the least direct gap 1.87 eV, as in HSE06. That is also its band gap.", "The transition across r²SCAN's least direct gap, at Γ, is forbidden or nearly so: its Kane energy 2|p|²/m is under 0.01 eV. The first transition at that point whose mean Kane energy is 1 eV or more lies 2.20 eV higher.", "Direct absorption that is under 1 per μm, but can still matter in a thick piece, begins at the least direct gap of 1.87 eV.", "Some polarisation reaches 1 per μm at 3.11 eV, and at 3.21 eV all of them do, a spread of 0.10 eV. By axis, it is first reached at 3.21 eV across c and 3.11 eV along c.", "Up to 9 eV, the mean ε₂, smoothed, has a peak of 24 at 5.3 eV.", "The mean index rises by 0.1692 from 656 to 486 nm, for an Abbe number of 12.5, which doesn't count, since the crystal absorbs at or near those wavelengths.", "Sunlight (AM1.5G) offers 17.8 mA/cm² above the band gap of 1.87 eV, of which a film 500 nm thick on a mirror, with no reflection at its front, absorbs 1.3. With only the radiative loss of a perfect absorber with that gap, a film's efficiency would be 1.8%."]}, "run_times": {"this_property": ["HSE06 single point with band energies (8 atoms, 147 k-points, bands at 2 k-points): 24 s on 16 vCPUs (AMD EPYC).", "r²SCAN single point with independent-particle optics, 2 runs (8 atoms, 128 k-points): 13 s (1 k-point for the optics, 12 empty bands) and 39 s (28 empty bands) on 4 vCPUs (Intel Xeon).", "Together these used 9.9 vCPU-minutes."]}}